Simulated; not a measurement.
{"formula": "LuPtBi", "space_group": "F-43m", "property": "the elastic constants, and the bulk, shear and Young's moduli, in HSE06+D3", "method": {"name": "small strains in HSE06, starting from the crystal as relaxed in HSE06+D3", "program": "dft", "run_in": "HSE06+D3", "as_run": ["The DFT code strained the relaxed crystal in HSE06+D3. Its stresses are corrected for a coarse k-mesh by runs of r²SCAN+rVV10. r²SCAN+rVV10 has next to no gap there, so a second coarse mesh checks that correction."], "in_general": "The crystal is relaxed in HSE06, with D3 dispersion if its ground state is in HSE06+D3 or has layers, chains or molecules, and strained slightly along each independent direction, in its magnetic order. Each cell's atoms are relaxed on a coarse k-mesh, and r²SCAN's change of stress on a fine one corrects for that, except in magnetic, correlated or nearly gapless insulators. The moduli are Hill's means at 0 K. The DFT code relaxes the crystal and each strained cell's atoms, and gives the stresses. Our own scripts combine them and fit the constants.", "caveats": ["Those differ slightly, which adds to the error of any difference between the runs, and can by itself fail a check."]}, "notes": ["The DFT code strained the relaxed crystal in HSE06+D3. Its stresses are corrected for a coarse k-mesh by runs of r²SCAN+rVV10. r²SCAN+rVV10 has next to no gap there, so a second coarse mesh checks that correction."], "values": {"bulk_modulus_in_HSE06+D3_in_GPa": 118, "shear_modulus_in_HSE06+D3_in_GPa": 57, "Young's_modulus_in_HSE06+D3_in_GPa": 147}, "structure": {"cell": {"a": 6.51}, "sites": [["Lu", "4a", 0, 0, 0], ["Pt", "4c", 0.25, 0.25, 0.25], ["Bi", "4b", 0.5, 0.5, 0.5]], "relaxed_in": "HSE06+D3", "starting_structure": "a calculated one from the Materials Project"}, "notes_on_the_results": {"notes": ["Elastic constants in GPa (atoms relaxed under strains of about 2%): C₁₁ = 187, C₁₂ = 82.7, C₄₄ = 60.2.", "A polycrystal, by Hill's mean: bulk modulus 118 GPa, shear modulus 56.9 GPa, Young's modulus 147 GPa, Poisson's ratio 0.29.", "With 512 k-points on the coarse mesh in place of 343, the bulk and shear moduli are 117 and 56.8 GPa, and single strains' stiffnesses move by up to 1%.", "Held at HSE06+D3's lattice and not its own, and with its atoms relaxed, r²SCAN+rVV10 gives a bulk modulus of 127 GPa and a shear modulus of 53.0 GPa."], "on_the_method": {"caveats": ["With 512 k-points on the coarse mesh in place of 343, the bulk and shear moduli are 117 and 56.8 GPa, and single strains' stiffnesses move by up to 1%."]}}, "run_times": {"this_calculation": ["r²SCAN+rVV10 relaxation in a fixed cell for the elastic constants, 3 runs (3 atoms, 16×16×16 k-mesh): from 17 s (1 step) to 2.7 min (5 steps) on 16 vCPUs, summing to 3.9 min.", "HSE06+D3 relaxation in a fixed cell for the elastic constants (3 atoms, 7×7×7 k-mesh, 3 steps): 26 s on 16 vCPUs (Intel Xeon).", "HSE06+D3 relaxation in a fixed cell for the elastic constants (3 atoms, 7×7×7 k-mesh, 5 steps): 5.7 min on 16 vCPUs (Intel Xeon).", "r²SCAN+rVV10 single point for the elastic constants, 4 runs (3 atoms): from 6 s (7×7×7 k-mesh) to 8 s (8×8×8 k-mesh) on 4 vCPUs (AMD EPYC), summing to 29 s.", "r²SCAN+rVV10 single point for the elastic constants, 2 runs (3 atoms, 16×16×16 k-mesh): 18 to 24 s each on 16 vCPUs (AMD EPYC).", "HSE06+D3 single point for the elastic constants (3 atoms, 8×8×8 k-mesh): 25 s on 16 vCPUs (AMD EPYC).", "HSE06+D3 single point for the elastic constants (3 atoms, 8×8×8 k-mesh): 83 s on 16 vCPUs (Intel Xeon).", "Together these used 3.4 vCPU-hours."]}}